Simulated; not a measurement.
{"property": "core-level binding energies and their shifts (XPS)", "surface": "bare RuAl(110)", "species": "Cr(CO)6 (hexacarbonylchromium), adsorbed whole. 4 of its C are each bonded to 1 Al and 2 Ru of the surface; 4 of its O are each bonded to 1 Ru of the surface; its Cr is bonded to 2 Al of the surface.", "structure_from": "r²SCAN+rVV10 in our DFT code relaxed it, after a search with a learned potential. It's the lowest structure found in which the adsorbate stays whole, but the search also met a lower product of a reaction. In that functional it lies at -3.56 eV from the clean slab and the free adsorbate.", "series": ["Core levels after adsorption of the metal carbonyls on bare RuAl(110), changing the metal", "Core levels after adsorption of Cr(CO)6 on bare silicides and aluminides, changing the compound"], "slab": "The slab was cut from the bulk crystal, with 4 atomic layers. The lowest 2 are held at the bulk's places. Here its cell has 32 Ru, 32 Al, Cr, 6 C and 6 O in all, on 1.00 nm², which makes 1.00 of the added species per nm².", "definition": "A binding energy is the energy that takes one electron out of that atom's core shell, with the other electrons relaxed and the nuclei held, as in the main line of an X-ray photoelectron spectrum (XPS). It counts from the Fermi level. For a shift from a gas, the clean face's work function is added. A shift is this line less the other, so that a positive one is a higher binding energy. Its initial-state part is the change in the depth of the shell's Kohn–Sham level without a hole, and its final-state part is the rest, which is negative where the hole is better screened. Satellites, multiplets and vibrations are left out.", "method": "Plane-wave PAW DFT in VASP 6.6.1, in r²SCAN, RPBE and PBEsol, all on that one structure, with a cutoff of 450 eV, real-space projectors, Gaussian smearing of 0.15 eV, a Γ-centred 3×3 mesh, and the Coulomb kernel cut off across the vacuum. The PAW files are Ru, Al_GW, Cr_sv, C and O. Each energy is the difference of two self-consistent total energies, with and without the hole (ΔSCF). The hole is spherical and has no spin, and the rest of the core is frozen. The runs have no spin. The electron goes to the Fermi level. Our own classical correction, for a charge and its mirror image with the calculated dipole, takes out the repulsion of the hole's periodic images. Charges are Bader's, from critic2, and count the hole's own. They're only a rough guide to a shift, since a hole makes its atom's basin swell, and the border between two atoms of one element moves easily. So a species' gain of Bader electrons overstates what the hole draws from the slab, most of all where its atom is bonded to the surface. A bond here is a distance within about 0.4 Å of the sum of two covalent radii.", "scale": "The calculation gives only differences, so each functional is made to match one measured line of each element, which no shift depends on: Cr 2p3/2 at 574.26 eV from the Fermi level in chromium (as given by NIST Technical Note 1289); O 1s at 539.9 eV in H2O gas (as given by Ozaki et al., 2016); C 1s at 290.84 eV in CH4 gas (as given by Wang and Chong, 2025); Al 2p3/2 at 72.7 eV from the Fermi level in aluminium (as given by Preobrajenski et al., 2021); Ru 3d5/2 at 280 eV from the Fermi level in ruthenium (as given by the X-Ray Data Booklet).", "known_errors": "Our lab check was on faces of metals, clean and with atoms or small molecules. r²SCAN missed 19 measured shifts of the substrate's own top atoms by 0.07 eV on average, or 20% of their mean size (RPBE by 0.06 eV and PBEsol by 0.06 eV), and by 0.1 at most, and had the right sign in 15 of the 15 of 0.2 eV or more. It missed 34 binding energies by 0.20 eV on average, or 0.05% (RPBE by 0.26 eV and PBEsol by 0.27 eV), and by 0.7 at most. In a change of those from one species or surface to another it missed by 0.29 eV, or 23% of the changes' mean size. That met our own marks. It had no case like this one, with such a species on this sort of substrate, so these values' errors may be larger. A transition metal's own line in a compound is less sure: r²SCAN missed 6 measured shifts of Ti, Cr, Fe and Co between gases by 0.45 eV on average, or 18% (HSE06 by 0.30 eV). The scale of Cr, Al and Ru is set in a metallic crystal, and carries over to other materials less well. On such scales r²SCAN's binding energies of gases were off from measurements by -0.1 to +0.1 eV for Sn, -1.2 to -0.3 eV for Ti, -1.1 to -0.3 eV for Cr, +0.3 to +0.4 eV for Fe and +0.2 to +0.9 eV for Co (at most 0.3%), and no other element was tested. A distance between such a line and another element's has that error too, and shifts between like compounds should be surer. On the molecules by which we chose the PAW files, r²SCAN's shifts differed on average from those of all-electron PySCF, whose whole core relaxes, by 0.07 eV for Cr (1%; 2 molecules; 0.01 eV in the final-state part alone), 0.03 eV for O (2%; 8 molecules; 0.05 eV in the final-state part alone), 0.05 eV for C (1%; 10 molecules; 0.03 eV in the final-state part alone), 0.15 eV for Al (6%; 6 molecules; 0.09 eV in the final-state part alone) and 0.34 eV for Ru (5%; 3 molecules; 0.07 eV in the final-state part alone). In tests on Al, Cu or Ru, a line moved by 0.02 eV on average and 0.07 at most with the holes twice as far apart, at the same coverage (6 holes, in PBEsol); by 0.01 eV on average and 0.02 at most with a finer k-mesh (6 holes, in PBEsol); by 0.04 eV on average and 0.14 at most with a cutoff of 600 eV and exact projectors (6 holes, in r²SCAN). At the top of a tall species the holes' distance moved one by 0.11 eV. No thicker slab of a metal was tested. No shift of a surface species from a free molecule was checked against measurements, and such a one also has the error of the face's vacuum level. The lines are for this coverage, and include the field of the species in the other cells. In three PBEsol tests outside metals, a quarter of the coverage moved a line by 0.14 to 0.37 eV, or 14 to 27% of the species' change to the vacuum level. A line also depends on its structure: bonds 0.02 Å shorter moved one molecule's Hf 4f by 0.22 eV.", "substrate": {"about": "Its own lines are of a hole in a supercell of 128 atoms of the bulk crystal, at the slab's calculated lattice. The scales' crystals have lattices of their own, so even a pure metal's line can differ a little from the one that sets its scale.", "binding_energy_eV": {"Ru 3d5/2": {"r²SCAN": 278.67, "RPBE": 278.71, "PBEsol": 278.68}, "Al 2p3/2": {"r²SCAN": 71.62, "RPBE": 71.71, "PBEsol": 71.67}}, "clean_face's_work_function_eV": {"r²SCAN": 4.75, "RPBE": 4.58, "PBEsol": 4.8}, "work_function_with_the_species_in_r²SCAN_eV": 5.84}, "lines": [{"line": "Cr 2p3/2", "atom": "Cr1", "which_is": "Cr in Cr(CO)6, bonded to 6 C, and to 2 Al of the surface", "atoms_like_it_with_itself": 1, "bond_lengths_ang": {"C": [1.85, 1.85, 2.07, 2.07, 2.08, 2.08], "surface Al": [2.66, 2.66]}, "height_over_the_clean_face's_outermost_heavy_atom_ang": 2.1, "binding_energy_eV": {"r²SCAN": 573.96, "RPBE": 574.04, "PBEsol": 574.01}, "shifts": [{"from": "free Cr(CO)6's Cr bonded to 6 C", "eV": {"r²SCAN": -2.96, "RPBE": -2.97, "PBEsol": -2.88}, "initial-state_part_in_r²SCAN_eV": -0.27, "final-state_part_in_r²SCAN_eV": -2.69}], "in_r²SCAN": {"bader_charge_without_and_with_the_hole_e": [1.05, 0.79], "species'_gain_of_bader_electrons_with_the_hole": 0.96, "correction_for_the_hole's_images_already_included_eV": -0.01}}, {"line": "O 1s", "atom": "O2", "which_is": "O in Cr(CO)6, bonded to C, and to Ru of the surface", "atoms_like_it_with_itself": 4, "bond_lengths_ang": {"C": [1.23], "surface Ru": [2.18]}, "height_over_the_clean_face's_outermost_heavy_atom_ang": 2.2, "binding_energy_eV": {"r²SCAN": 530.84, "RPBE": 530.89, "PBEsol": 531.04}, "shifts": [{"from": "free Cr(CO)6's O bonded to C", "eV": {"r²SCAN": -4.33, "RPBE": -4.21, "PBEsol": -4.06}, "initial-state_part_in_r²SCAN_eV": -1.12, "final-state_part_in_r²SCAN_eV": -3.21}], "in_r²SCAN": {"bader_charge_without_and_with_the_hole_e": [-1.1, -0.75], "species'_gain_of_bader_electrons_with_the_hole": 0.89, "correction_for_the_hole's_images_already_included_eV": 0.0}}, {"line": "C 1s", "atom": "C3", "which_is": "C in Cr(CO)6, bonded to O and Cr, and to 2 Ru and Al of the surface", "atoms_like_it_with_itself": 4, "bond_lengths_ang": {"O": [1.23], "Cr": [2.07], "surface Ru": [2.13, 2.22], "surface Al": [2.23]}, "height_over_the_clean_face's_outermost_heavy_atom_ang": 1.6, "binding_energy_eV": {"r²SCAN": 285.24, "RPBE": 285.26, "PBEsol": 285.48}, "shifts": [{"from": "free Cr(CO)6's C bonded to O and Cr", "eV": {"r²SCAN": -3.57, "RPBE": -3.38, "PBEsol": -3.29}, "initial-state_part_in_r²SCAN_eV": -0.32, "final-state_part_in_r²SCAN_eV": -3.25}], "in_r²SCAN": {"bader_charge_without_and_with_the_hole_e": [0.26, -0.37], "species'_gain_of_bader_electrons_with_the_hole": 1.05, "correction_for_the_hole's_images_already_included_eV": 0.0}}, {"line": "O 1s", "atom": "O4", "which_is": "O in Cr(CO)6, bonded to C", "atoms_like_it_with_itself": 2, "bond_lengths_ang": {"C": [1.15]}, "height_over_the_clean_face's_outermost_heavy_atom_ang": 4.5, "doubt": "The hole draws much of an electron from the slab, although it lies over 4 Å above the surface. That state may be weak in a spectrum, whose main line would then lie higher.", "binding_energy_eV": {"r²SCAN": 532.0, "RPBE": 531.98, "PBEsol": 532.07}, "shifts": [{"from": "free Cr(CO)6's O bonded to C", "eV": {"r²SCAN": -3.17, "RPBE": -3.12, "PBEsol": -3.03}, "initial-state_part_in_r²SCAN_eV": -0.98, "final-state_part_in_r²SCAN_eV": -2.19}], "in_r²SCAN": {"bader_charge_without_and_with_the_hole_e": [-1.13, -0.71], "species'_gain_of_bader_electrons_with_the_hole": 0.88, "correction_for_the_hole's_images_already_included_eV": -0.05}}, {"line": "C 1s", "atom": "C5", "which_is": "C in Cr(CO)6, bonded to O and Cr", "atoms_like_it_with_itself": 2, "bond_lengths_ang": {"O": [1.15], "Cr": [1.85]}, "height_over_the_clean_face's_outermost_heavy_atom_ang": 3.5, "binding_energy_eV": {"r²SCAN": 285.61, "RPBE": 285.48, "PBEsol": 285.7}, "shifts": [{"from": "free Cr(CO)6's C bonded to O and Cr", "eV": {"r²SCAN": -3.2, "RPBE": -3.15, "PBEsol": -3.06}, "initial-state_part_in_r²SCAN_eV": -0.67, "final-state_part_in_r²SCAN_eV": -2.53}], "in_r²SCAN": {"bader_charge_without_and_with_the_hole_e": [0.95, 0.29], "species'_gain_of_bader_electrons_with_the_hole": 0.93, "correction_for_the_hole's_images_already_included_eV": -0.01}}, {"line": "Al 2p3/2", "atom": "Al6", "which_is": "surface Al bonded to 6 Ru and 3 Al, and to 2 C and Cr of the species", "atoms_like_it_with_itself": 2, "bond_lengths_ang": {"Ru": [2.46, 2.48, 2.55, 2.55, 2.63, 2.63], "Al": [2.89, 2.89, 2.93], "species C": [2.23, 2.23], "species Cr": [2.66]}, "height_over_the_clean_face's_outermost_heavy_atom_ang": -0.1, "binding_energy_eV": {"r²SCAN": 72.34, "RPBE": 72.39, "PBEsol": 72.35}, "shifts": [{"from": "the substrate's own line", "eV": {"r²SCAN": 0.72, "RPBE": 0.69, "PBEsol": 0.68}, "initial-state_part_in_r²SCAN_eV": 0.7, "final-state_part_in_r²SCAN_eV": 0.02}], "in_r²SCAN": {"bader_charge_without_and_with_the_hole_e": [2.07, 0.81], "correction_for_the_hole's_images_already_included_eV": 0.0}}, {"line": "Ru 3d5/2", "atom": "Ru7", "which_is": "surface Ru bonded to 6 Al and 4 Ru, and to O and C of the species", "atoms_like_it_with_itself": 4, "bond_lengths_ang": {"Al": [2.55, 2.57, 2.59, 2.6, 2.62, 2.66], "Ru": [2.92, 3.01, 3.04, 3.06], "species O": [2.18], "species C": [2.22]}, "height_over_the_clean_face's_outermost_heavy_atom_ang": 0.1, "binding_energy_eV": {"r²SCAN": 278.99, "RPBE": 279.01, "PBEsol": 278.99}, "shifts": [{"from": "the substrate's own line", "eV": {"r²SCAN": 0.33, "RPBE": 0.3, "PBEsol": 0.31}, "initial-state_part_in_r²SCAN_eV": 0.36, "final-state_part_in_r²SCAN_eV": -0.03}], "in_r²SCAN": {"bader_charge_without_and_with_the_hole_e": [-1.41, -1.3], "correction_for_the_hole's_images_already_included_eV": 0.0}}, {"line": "Ru 3d5/2", "atom": "Ru8", "which_is": "surface Ru bonded to 6 Al and 4 Ru, and to 2 C of the species", "atoms_like_it_with_itself": 2, "bond_lengths_ang": {"Al": [2.61, 2.61, 2.63, 2.63, 2.74, 2.74], "Ru": [2.92, 2.92, 3.11, 3.12], "species C": [2.12, 2.13]}, "height_over_the_clean_face's_outermost_heavy_atom_ang": 0.2, "binding_energy_eV": {"r²SCAN": 279.19, "RPBE": 279.22, "PBEsol": 279.2}, "shifts": [{"from": "the substrate's own line", "eV": {"r²SCAN": 0.53, "RPBE": 0.51, "PBEsol": 0.51}, "initial-state_part_in_r²SCAN_eV": 0.46, "final-state_part_in_r²SCAN_eV": 0.07}], "in_r²SCAN": {"bader_charge_without_and_with_the_hole_e": [-1.04, -1.01], "correction_for_the_hole's_images_already_included_eV": 0.0}}], "agreement_of_the_functionals": {"shifts_whose_sign_they_agree_on": 8, "shifts_whose_sign_they_disagree_on": 0, "their_mean_span": "0.12 eV, or 5% of the shifts' mean size"}, "clean_face's_top_atoms'_binding_energies_in_r²SCAN_eV": ["Ru bonded to 6 Al and 4 Ru, 0.0 Å deep: 278.53", "Al bonded to 6 Ru and 4 Al, 0.0 Å deep: 71.71", "Al bonded to 8 Ru and 6 Al, 2.1 Å deep: 71.68", "Ru bonded to 8 Al and 6 Ru, 2.1 Å deep: 278.81"], "structure": {"about": "In Å, with z along the outward normal. The atoms with lines are numbered, and the rest of the species and the slab's nearest atoms follow.", "cell_ang": [[11.907, 0.0, 0.0], [-5.954, 8.42, 0.0], [0.0, 0.0, 21.0]], "atoms": ["Cr1 0.00 0.00 0.00", "O2 2.38 1.96 0.14", "C3 -1.45 1.41 -0.45", "O4 0.00 1.75 2.43", "C5 0.00 1.09 1.49", "Al6 1.52 0.00 -2.18", "Ru7 -2.92 -2.12 -1.97", "Ru8 0.00 2.12 -1.84", "C 0.00 -1.09 1.50", "O 0.00 -1.74 2.44", "O -2.39 1.95 0.14", "C 1.45 1.42 -0.46", "C -1.45 -1.42 -0.46", "O -2.38 -1.96 0.14", "C 1.45 -1.41 -0.45", "O 2.39 -1.95 0.14", "Ru 0.00 -2.12 -1.84", "Ru -2.92 2.12 -1.96", "Ru 2.92 -2.12 -1.95", "Ru 2.92 2.12 -1.97", "Al -1.52 0.00 -2.18", "Ru 2.97 0.00 -4.16", "Ru 0.00 0.00 -4.14", "Al -4.49 -4.16 -2.08", "Al -1.46 -4.27 -2.08", "Al -1.49 -2.12 -4.14", "Al -1.47 4.26 -2.08", "Al -4.45 -0.01 -2.08", "Al -4.46 -2.10 -4.13", "Al -1.49 2.12 -4.14", "Al 1.49 2.12 -4.14", "Al 1.49 -2.12 -4.14", "Al 4.45 0.00 -2.08", "Ru -2.98 -4.21 -4.13", "Ru -5.96 -2.07 -2.07", "Ru -2.97 0.00 -4.16", "Ru 0.00 4.21 -4.14", "Al -4.48 4.16 -2.08"]}, "run_times": ["the ground state of a slab in VASP, in PBEsol and then RPBE and then r²SCAN (77 atoms): 1,704 s on 16 vCPUs (AMD EPYC).", "a core hole of a slab in VASP, in PBEsol and then RPBE and then r²SCAN, 8 runs (77 atoms): 1,044 to 1,751 s each on 16 vCPUs (AMD EPYC, Intel Xeon)."]}